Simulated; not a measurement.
{"formula": "LaMg4Cu2", "space_group": "Cmmm", "property": "relaxed structure and formation energy", "method": {"name": "r²SCAN", "program": "dft", "known_error": "On alloys and other crystals with few anions or none in our tests, it missed measured formation enthalpies by 0.05 eV per atom and volumes by 1.5% on average. Its competing phases and elements may have used any of our builds. Put on one zero, their energies agreed within 0.13 meV per atom in nine of ten, but about one magnetic run in fifty ended in another state."}, "notes": ["A learned potential took the relaxation's first steps, and DFT finished it. No distortion of lower symmetry was looked for, except any that an order of spins or orbitals brings, so the crystal may be unstable against one.", "The hull is built from a list of measured and predicted phases of these elements, in the same method. Most of those were relaxed by a learned potential and then loosely by DFT, which in a few left the potential's cell as it was.", "In our tests the cohesive energies of 22 transition metals missed by 0.4 eV per atom on average, and a compound carries its elements' errors in proportion.", "The states at the Fermi level are averaged over about 0.1 eV.", "A label such as Mg1 counts that element's sites, in the structure's order.", "The formation energy is relative to double hcp La, hcp Mg and fcc Cu."], "structure": {"cell": {"a": 4.289, "b": 16.568, "c": 4.254}, "sites": [["La", "2a", 0, 0, 0], ["Mg", "4i", 0, 0.323, 0], ["Mg", "4j", 0, 0.1758, 0.5], ["Cu", "4j", 0, 0.4263, 0.5]], "relaxed_in": "r²SCAN", "before_relaxation": {"source": "a calculated one from the Alexandria database", "space_group": "Cmmm", "cell": {"a": 4.322, "b": 16.376, "c": 4.311}, "sites": [["La", "2a", 0, 0, 0], ["Mg", "4i", 0, 0.3226, 0], ["Mg", "4j", 0, 0.1765, 0.5], ["Cu", "4j", 0, 0.4251, 0.5]]}}, "values": {"formation_energy_eV_per_atom": -0.101, "energy_above_hull_meV_per_atom": 40, "cohesive_energy_eV_per_atom": 2.75, "band_gap_eV": 0.0, "states_at_fermi_level_per_eV_per_atom": 0.58, "unenhanced_sommerfeld_coefficient_mJ_per_K2_per_mol_of_atoms": 1.36, "density_g_per_cm3": 3.99, "volume_Å3_per_atom": 21.6, "magnetic_order": "none", "dimensions_of_bonding": 3, "is_polar": false, "nearest_neighbours_Å": {"Cu–Cu": 2.44, "Mg–Cu": 2.73, "La–Cu": 3.26}, "neighbours": {"La": "8 Cu at 3.26 Å and 8 Mg (4 at 3.61 and 4 at 3.63 Å)", "Mg1": "2 Cu at 2.73 Å (102° apart), 8 Mg (4 at 3.02, 2 at 3.23 and 2 at 3.24 Å) and 2 La at 3.63 Å [cuboctahedron]", "Mg2": "2 Cu at 2.73 Å (103° apart), 8 Mg (4 at 3.02, 2 at 3.24 and 2 at 3.26 Å) and 2 La at 3.61 Å [cuboctahedron]", "Cu": "1 Cu at 2.44 Å, 4 Mg at 2.73 Å and 4 La at 3.26 Å"}, "lowest_mixture_of_other_formulas": [{"formula": "LaMg3", "space_group": "Fm-3m", "share_of_atoms": 0.571, "formation_energy_eV_per_atom": -0.152, "structure_is_from": "the Materials Project"}, {"formula": "MgCu2", "space_group": "Fd-3m", "share_of_atoms": 0.429, "formation_energy_eV_per_atom": -0.126, "structure_is_from": "the Materials Project"}], "energy_above_that_mixture_meV_per_atom": 40}, "notes_on_the_results": {"notes": ["Another structure of this formula, one from Alexandria in space group P4_2/mnm, lies 12 meV per atom below the crystal. That structure has a formation energy of −0.113 eV per atom and 21.1 Å³ per atom, and is listed with 14 atoms in its primitive cell. On its own mesh of k-points, that structure's gap is zero in r²SCAN.", "No lower state came from starting with parallel spins."]}, "run_times": {"relaxation_and_ground_state": ["The learned potential PET-MAD, first guess at the structure, which DFT may not use (7 atoms): 11 s on 4 vCPUs (Intel Xeon).", "r²SCAN single point, 5 runs (7 atoms): from 7 s (224 k-points, light settings) to 18 s (224 k-points, spin-polarised, light settings) on 4 vCPUs, summing to 65 s.", "r²SCAN relaxation, 2 runs (7 atoms): 6 s (540 k-points, 4 steps) and 14 s (280 k-points, 5 steps) on 16 vCPUs.", "r²SCAN single point with band energies (7 atoms, 320 k-points, bands at 262 k-points): 7 s on 16 vCPUs (AMD EPYC).", "Together these used 12 vCPU-minutes."]}}